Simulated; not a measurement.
{"formula": "YPtGa6", "space_group": "P4/mmm", "property": "orbital make-up of the electronic states", "method": {"name": "r²SCAN, with Löwdin's projections of the states", "program": "our DFT code", "known_error": "In our tests on 61 crystals, our DFT code and VASP agreed within 0.05 eV on a centre and 1 point on a share nine times in ten, but another choice of orbitals often changes a share by 10 to 60% of itself, and typically moves a centre by 0.1 eV, or by 0.3 for an early metal's d and 0.7 for a metal's p."}, "notes": ["Our DFT code projects the states on free atoms' orbitals, made orthogonal by Löwdin's method, and our own script averages over energy, so counts and shares are approximate.", "A shell's centre is the mean energy of the middle 80% of its filled states, over all its element's atoms, and its marks are the means around their 10% and 90% points. Its count includes its share of the bonds, so a formally empty shell has one too.", "Energies are from the Fermi level, and states are counted down to −12 eV, or −17 for Y 4d, Ga 4s and Ga 4p. A shell may have gaps between its marks, so its centre is a mean and needn't be a level. Weight in a distant band can pull a mark far out, and the centre too.", "Densities of states are of both spins, and are converged to about 5%, except beside narrow peaks and in dips. Those at the Fermi level are averaged over about 0.1 eV, so beside a steep edge they take in its tail.", "The rest of the states lies in shells that aren't named, such as most elements' outer s, or in no orbital, as between the atoms. Most metals' empty p shells aren't projected on, so their neighbours' counts and shares take in part of that weight.", "The d shell of Y is wide enough to take in part of the neighbours' states, so its weight in the filled states and at the Fermi level can be too high.", "These states are calculated without spin–orbit coupling, which would split Pt 5d."], "values": {"filled_shells": {"Y 4d": {"electrons_per_atom": 2.0, "centre_eV": -2.79, "lower_mark_eV": -7.7, "upper_mark_eV": -0.5}, "Pt 5d": {"electrons_per_atom": 8.9, "centre_eV": -4.35, "lower_mark_eV": -6.3, "upper_mark_eV": -2.4}, "Ga 4s": {"electrons_per_atom": 1.0, "centre_eV": -7.22, "lower_mark_eV": -10.6, "upper_mark_eV": -2.3}, "Ga 4p": {"electrons_per_atom": 2.1, "centre_eV": -4.1, "lower_mark_eV": -8.9, "upper_mark_eV": -1.0}}, "states_at_the_fermi_level_per_eV_per_atom": 0.26, "mean_states_per_eV_per_atom_in_ranges_from_the_fermi_level": {"−1.5 to 0 eV": 0.3, "−0.3 to 0 eV": 0.28, "0 to 0.3 eV": 0.24, "0 to 1.5 eV": 0.35}, "shares_at_the_fermi_level_percent": {"Ga 4p": 55, "Ga 4s": 19, "Y 4d": 17, "Pt 5d": 4, "the rest": 5}, "states_at_the_fermi_level_per_eV_per_atom_of_its_element": {"Y 4d": 0.36, "Pt 5d": 0.091, "Ga 4s": 0.065, "Ga 4p": 0.19}}, "structure": {"cell": {"a": 4.263, "c": 8.088}, "sites": [["Y", "1a", 0, 0, 0], ["Pt", "1b", 0, 0, 0.5], ["Ga", "2h", 0.5, 0.5, 0.1471], ["Ga", "4i", 0, 0.5, 0.3259]], "relaxed_in": "r²SCAN", "starting_structure": "a calculated one from the Alexandria database"}, "ground_state": {"method": "r²SCAN", "program": "our DFT code", "energy_above_hull_meV_per_atom": 15, "magnetic_order": "none"}, "notes_on_the_results": {"notes": ["Within 1.5 eV of the Fermi level the density of states, per eV and atom and averaged over about 0.1 eV, is highest (0.75) at the upper end of that range. Within 1.5 eV of the Fermi level it is lowest (0.17) at +0.45 eV."]}, "run_times": {"this_property": ["Our DFT code, r²SCAN single point with density of states (8 atoms, 320 k-points, 2,048-point k-mesh for the density of states): 13 s on 16 vCPUs (AMD EPYC)."]}}